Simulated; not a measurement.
{"formula": "HgSbAs", "space_group": "R3m", "property": "optical response and colour of a metal", "method": {"name": "r²SCAN+rVV10", "program": "dft", "known_error": "In our tests on 21 metals, its reflectance near 633 nm missed the measured one by 4 percentage points in the median, but by 19 to 28 in copper, TiN and AuAl₂, and in an earlier test by 38 in VN."}, "notes": ["The spectrum is that of independent particles, without local fields or spin–orbit coupling. The free electrons' damping isn't calculated, but taken as 0.1 eV. The transitions between bands are smeared by 0.1 eV, and their lifetimes, which would smooth peaks and dips, are left out.", "A reflectance is a flat surface's at normal incidence, and the colour is that of its mirror reflection in daylight. They and ε are means over polarisations. The film is free-standing and has that mean ε, and the sunlight is AM1.5G. The sphere is far smaller than the wavelength, and a value for a range is a mean over photon energy. The dip is the lowest clear local minimum from 390 to 750 nm, and its place is only rough.", "The lowest plasmon is taken as the first energy at which ε₁ rises through zero with an ε₂ under 2, or under 5 if that zero is sharp. The strongest peak of energy loss can lie far higher."], "caution": "The crystal's structure or ground state is in some doubt; see the notes after the results.", "values": {"unscreened_plasma_energy_of_free_electrons_eV": 2.55, "least_unscreened_plasma_energy_over_polarisations_eV": 2.39, "polarisation_of_plasmon_and_onset": "along c", "lowest_plasmon_eV": 0.59, "interband_onset_eV": 0.82, "width_of_clear_window_above_plasmon_eV": 0.23, "reflectance_percent": {"450 nm": 56, "550 nm": 49, "633 nm": 46, "650 nm": 45}, "permittivity_at_633_nm": {"ε1": 22, "ε2": 13}, "dip_in_reflectance": {"wavelength_nm": 400, "reflectance_percent": 51}, "interband_ε2": {"0.5 eV": 0.0, "0.75 eV": 0.1, "1 eV": 5.4, "1.25 eV": 6.4, "1.5 eV": 7.3, "2 eV": 13, "3 eV": 19, "5 eV": 6.8}, "colour_CIELAB": {"L*": 76, "a*": -2, "b*": -6, "C*": 6}, "sunlight_absorbed_by_an_opaque_piece_percent": 56, "daylight_through_a_10_nm_film_percent": 20, "width_of_hyperbolic_range_eV": 0.0, "absorption_of_a_small_sphere_in_water_um2_per_um3": {"400 to 700 nm": 7.3, "700 to 1350 nm": 1.9}, "mean_interband_ε2_from_800_to_2500_nm": 3.9}, "structure": {"cell": {"a": 3.865, "c": 19.98}, "sites": [["Hg", "3a", 0, 0, 0], ["Sb", "3a", 0, 0, 0.4699], ["As", "3a", 0, 0, 0.2113]], "relaxed_in": "r²SCAN+rVV10", "starting_structure": "a calculated one from the Alexandria database"}, "ground_state": {"method": "r²SCAN+rVV10", "program": "dft", "energy_above_hull_meV_per_atom": 75, "magnetic_order": "none"}, "notes_on_the_results": {"notes": ["The free electrons' plasma energy is 2.55 eV (2.4 across c and 2.9 along c). The plasmon is given for light polarised along c, where the crystal conducts best. With the transitions between bands, the lowest plasmon lies at 0.59 eV, where that polarisation's ε₁ rises through zero and ε₂, with the free electrons' part, is 3.9. With such a loss a zero counts only if its width is under a fifth of its energy, and this one's is 0.09 eV, which depends on the assumed damping. By axis, the lowest plasmons are: 0.57 eV across c and 0.59 eV along c.", "Up to 8 eV, the mean ε₂ of the transitions between bands has a local peak of 33 at 2.5 eV. For light polarised along c, the ε₂ of the transitions between bands first reaches 1 at 0.82 eV. It stays under 1 from the plasmon up to 0.82 eV, which is a clear window of 0.23 eV.", "At 633 nm, depending on the polarisation, it reflects 45% across c and 49% along c, a contrast of 4 points.", "Between 0.5 and 5 eV, a small sphere of it in water absorbs with its most prominent peak at 0.54 eV, where its cross-section for each volume is 13 μm² per μm³ and ε is −2.0 + 3.5i for the polarisation that absorbs most. By 5 eV that cross-section has risen further, to 67. The sphere's plasmon needs ε₁ near −3.5 and a small ε₂.", "From 2.54 eV to 3.39 eV, ε₁ is negative for one polarisation and positive for another, and that is the widest of several such stretches. But to count as hyperbolic it has to be larger in size than ε₂ in both, and no such range is 0.05 eV wide. Within that stretch it comes nearest at 2.80 eV, where ε is 11 + 22i across c and −9.9 + 17i along c.", "The remaining notes are on the crystal's structure and ground state.", "The crystal's strongest bonds, judged by their lengths, formed layers before its relaxation, and now form a three-dimensional network."]}, "run_times": {"this_property": ["r²SCAN+rVV10 single point with independent-particle optics (3 atoms, 864 k-points, 25 empty bands): 22 min on 4 vCPUs (Intel Xeon)."]}}